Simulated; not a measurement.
{"formula": "Ti2TaZn", "space_group": "P4/mmm", "property": "electric field gradients and quadrupole couplings", "method": {"name": "r²SCAN", "program": "dft", "known_error": "In our tests on 74 crystals, none a known magnet or with a U, 83 quadrupole couplings lay typically 10% from the measured ones, but small ones can be far off, and in four salts with nearly degenerate d orbitals Fe's Mössbauer splittings were mostly 1.6 to 3 times too large."}, "notes": ["The gradients are for atoms at rest. Vzz is the tensor's principal value of largest size. A coupling is the size of eQVzz/h, for the isotope's tabulated quadrupole moment Q (Stone, IAEA, INDC(NDS)-0833, 2021).", "Spin–orbit coupling is left out, which can move the gradients at and beside Ta. In our tests it moved some heavy elements' by next to nothing, and Bi's in Bi₂Se₃ by over half.", "The gradients are those of the magnetic state, whose order, uneven filling of the orbitals or slight distortion can give a site a gradient or an asymmetry that the structure's symmetry forbids. Where it makes a site's atoms differ, the largest is given. An NQR line leaves out the hyperfine field of that order, which would split it.", "The remaining notes are on the crystal's structure and ground state.", "r²SCAN can give a metal moments that are too large, or that the real one lacks, and can choose the wrong order."], "caution": "Some of these results are doubtful; see the notes after them.", "structure": {"cell": {"a": 3.29, "c": 6.203}, "sites": [["Ti", "2g", 0, 0, 0.2535], ["Ta", "1c", 0.5, 0.5, 0], ["Zn", "1d", 0.5, 0.5, 0.5]], "relaxed_in": "r²SCAN", "starting_structure": "a calculated one from the Alexandria database"}, "values": {"sites": {"Ti": {"Vzz_1e21_V_per_m2": 1.28, "asymmetry": 0.0, "isotope": "49Ti", "quadrupole_coupling_size_MHz": 7.63, "highest_NQR_line_MHz": 1.64}, "Ta": {"Vzz_1e21_V_per_m2": 15.5, "asymmetry": 0.0, "isotope": "181Ta", "quadrupole_coupling_size_MHz": 1185, "highest_NQR_line_MHz": 254}, "Zn": {"Vzz_1e21_V_per_m2": -4.58, "asymmetry": 0.0, "Vzz_axis": "along c (towards a neighbouring Ta)", "isotope": "67Zn", "quadrupole_coupling_size_MHz": 13.5, "highest_NQR_line_MHz": 4.05}}}, "ground_state": {"method": "r²SCAN", "program": "dft", "energy_above_hull_meV_per_atom": 41, "magnetic_order": "antiferromagnetic"}, "notes_on_the_results": {"notes": ["At Ti and Ta, a coarser mesh of k-points may change the gradient by up to a quarter, or by 0.04 × 10²¹ V/m² where it is small."]}, "run_times": {"this_property": ["r²SCAN single point with electric field gradients, 2 runs (8 atoms, spin-polarised): 16 s (1,600 k-points) and 26 s (3,087 k-points) on 16 vCPUs (AMD EPYC)."]}}